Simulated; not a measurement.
{"formula": "C11H9N3O", "space_group": "P-1", "property": "relaxed structure and formation energy", "method": {"name": "r²SCAN+rVV10", "program": "dft", "known_error": "On molecular and organic crystals with hydrogen in our tests, none with a Hubbard U, it put 14 formation energies 0.1 eV per atom below their measured enthalpies, and made volumes 5% too small, on average. Its competing phases and elements may have used any of our builds. Put on one zero, their energies agreed within 0.13 meV per atom in nine of ten, but about one magnetic run in fifty ended in another state."}, "notes": ["The hull is built from a list of measured and predicted phases of these elements, in the same method. Most of those were relaxed by a learned potential and then loosely by DFT, which in a few left the potential's cell as it was.", "The formation energy leaves out zero-point energy, which matters with so much hydrogen, and in our tests those of compounds rich in N–H bonds lay 0.06 to 0.19 eV per atom below their measured enthalpies.", "The cohesive energy is relative to free atoms, and not to free molecules.", "An organic compound can lie far above the hull and still keep, since its bonds change only over high barriers.", "The groups are judged by their atoms' distances, and leave out bonds to metals.", "A label such as C1 counts that element's sites, in the structure's order.", "The formation energy is relative to graphite, H₂ molecules, O₂ molecules and N₂ molecules.", "Our list of phases has no other structure of this formula, so none was compared.", "In a crystal of molecules, the gap in r²SCAN+rVV10 was typically 35 to 45% narrower than by G₀W₀ in our tests."], "structure": {"cell": {"a": 5.904, "b": 7.342, "c": 10.957, "alpha": 82.64, "beta": 85.72, "gamma": 68.16}, "sites": [["C", "2i", 0.0065, 0.1309, 0.1526], ["C", "2i", 0.0098, 0.6119, 0.1827], ["C", "2i", 0.0732, 0.815, 0.7302], ["C", "2i", 0.097, 0.176, 0.3548], ["C", "2i", 0.1898, 0.7219, 0.4677], ["C", "2i", 0.1959, 0.6647, 0.341], ["C", "2i", 0.2297, 0.5601, 0.115], ["C", "2i", 0.2525, 0.0661, 0.1187], ["C", "2i", 0.3454, 0.1096, 0.3212], ["C", "2i", 0.4215, 0.0548, 0.2042], ["C", "2i", 0.4152, 0.6145, 0.2728], ["H", "2i", 0.1276, 0.8579, 0.9133], ["H", "2i", 0.1544, 0.3899, 0.8549], ["H", "2i", 0.1658, 0.2408, 0.5233], ["H", "2i", 0.2647, 0.7638, 0.7052], ["H", "2i", 0.244, 0.5168, 0.0228], ["H", "2i", 0.312, 0.0226, 0.0273], ["H", "2i", 0.3848, 0.9995, 0.8187], ["H", "2i", 0.4233, 0.3824, 0.6878], ["H", "2i", 0.4767, 0.1025, 0.3873], ["O", "2i", 0.3735, 0.7273, 0.5102], ["N", "2i", -0.0077, 0.6642, 0.296], ["N", "2i", 0.0319, 0.2335, 0.4733], ["N", "2i", 0.4329, 0.5621, 0.1595]], "relaxed_in": "r²SCAN+rVV10", "before_relaxation": {"source": "a measured one from the Crystallography Open Database", "space_group": "P-1", "cell": {"a": 5.972, "b": 7.527, "c": 11.032, "alpha": 83.3, "beta": 85.38, "gamma": 69.01}, "sites": [["C", "2i", 0.0093, 0.1303, 0.1548], ["C", "2i", 0.0219, 0.61, 0.1829], ["C", "2i", 0.0712, 0.8144, 0.7292], ["C", "2i", 0.0943, 0.1776, 0.3549], ["C", "2i", 0.1915, 0.7221, 0.4676], ["C", "2i", 0.2005, 0.6647, 0.3409], ["C", "2i", 0.2395, 0.5611, 0.1163], ["C", "2i", 0.2513, 0.0653, 0.1219], ["C", "2i", 0.3384, 0.1124, 0.3225], ["C", "2i", 0.4154, 0.0562, 0.2067], ["C", "2i", 0.4175, 0.6167, 0.2741], ["H", "2i", 0.1038, 0.8629, 0.903], ["H", "2i", 0.1154, 0.3939, 0.853], ["H", "2i", 0.1525, 0.2316, 0.5161], ["H", "2i", 0.2379, 0.7714, 0.7074], ["H", "2i", 0.2461, 0.5241, 0.0363], ["H", "2i", 0.3046, 0.0275, 0.0422], ["H", "2i", 0.4178, 0.989, 0.8149], ["H", "2i", 0.4454, 0.3787, 0.6901], ["H", "2i", 0.4519, 0.1066, 0.3798], ["O", "2i", 0.3712, 0.7288, 0.5099], ["N", "2i", 0.0006, 0.6624, 0.2963], ["N", "2i", 0.0272, 0.2366, 0.474], ["N", "2i", 0.4394, 0.5641, 0.1605]]}}, "values": {"formation_energy_eV_per_atom": -0.068, "energy_above_hull_meV_per_atom": 221, "cohesive_energy_eV_per_atom": 5.2, "band_gap_eV": 2.7, "gap_is_direct": false, "least_direct_gap_eV": 2.74, "density_g_per_cm3": 1.51, "volume_Å3_per_atom": 9.1, "magnetic_order": "none", "covalent_groups_of_non_metals_per_formula_unit": {"C11H9N3O": 1}, "dimensions_of_bonding": 0, "is_polar": false, "nearest_neighbours_Å": {"H–N": 1.02, "C–H": 1.08, "C–O": 1.23, "C–N": 1.33}, "neighbours": {"C1, C3, C8, C9 and C10": "1 H at 1.08 Å and 2 C at 1.38 to 1.40 Å (C–C–C 119 to 121°)", "C2, C7 and C11": "1 H at 1.08 to 1.09 Å, 1 N at 1.33 Å and 1 C at 1.39 Å (N–C–C 122°)", "C4 and C6": "2 C at 1.39 to 1.49 Å and 1 N at 1.33 to 1.40 Å", "C5": "1 O at 1.23 Å, 1 N at 1.36 Å and 1 C at 1.49 Å", "H1, H2, H4, H5, H6, H7, H8 and H9": "1 C at 1.08 to 1.09 Å", "H3": "1 N at 1.02 Å, facing 1 O at 2.81 Å (N–H···O 140°, beyond van der Waals contact), with 1 N to the side at 2.21 Å (N–H···N 109°)", "O": "1 C at 1.23 Å", "N1 and N3": "2 C at 1.33 Å (116 to 117° apart)", "N2": "1 H at 1.02 Å and 2 C at 1.36 and 1.40 Å (C–N–C 128°)"}, "lowest_mixture_of_other_formulas": [{"formula": "C", "share_of_atoms": 0.438}, {"formula": "NH3", "space_group": "P2_13", "share_of_atoms": 0.333, "formation_energy_eV_per_atom": -0.365, "structure_is_from": "the Materials Project"}, {"formula": "NH4CH2O2N", "space_group": "Ibam", "share_of_atoms": 0.229, "formation_energy_eV_per_atom": -0.731, "structure_is_from": "the Materials Project"}], "energy_above_that_mixture_meV_per_atom": 221}, "measured": ["Measured at 120 K: a = 5.972 Å, b = 7.527 Å, c = 11.032 Å, α = 83.30°, β = 85.38° and γ = 69.01° (Wardell et al., Acta Crystallographica B, 2008; COD 2103052). The relaxed volume is 4.9% smaller. In the measured cell, the relaxed fractional coordinates put every atom but H within 0.07 Å of its measured place, and every H within 0.23 Å. A measured place of H is often rough, above all where it was found with X-rays, which hardly see H and put it too near the atom that it is bonded to.", "Measured: volume 9.69 Å³/atom (173 K, diffraction).", "Measured: volume 9.57 Å³/atom (120 K, diffraction)."], "notes_on_the_results": {"notes": ["DFT reaches this structure both by itself and after a learned potential has taken the relaxation's first steps. No distortion of lower symmetry was looked for, except any that an order of spins or orbitals brings, so the crystal may be unstable against one.", "The strongest bonds, judged by their lengths, form separate C₁₁H₉ON₃ groups, and the shortest contact between those is H–H at 2.17 Å. Between atoms other than H it is O–O at 3.14 Å.", "No moments survive from a start with parallel spins.", "The band gap is indirect, from the zone-boundary point k = (0, 0.5, 0) to a point near k = (0.29, 0.61, −0.24). The least direct gap lies at the zone-boundary point k = (0, 0.5, 0). Here k is in the reciprocal axes of the conventional cell."]}, "run_times": {"relaxation_and_ground_state": ["The learned potential PET-MAD, first guess at the structure, which DFT may not use (48 atoms): 30 s on 4 vCPUs (AMD EPYC).", "r²SCAN+rVV10 single point, 2 runs (48 atoms, 24 k-points, spin-polarised): 10 to 14 s each on 16 vCPUs (AMD EPYC).", "r²SCAN+rVV10 relaxation, 5 runs (48 atoms): from 9 s (24 k-points, 2 steps) to 26 s (18 k-points, 10 steps) on 16 vCPUs (AMD EPYC), summing to 85 s.", "r²SCAN+rVV10 single point with band energies, 2 runs (48 atoms, 24 k-points): 11 s (bands at 38 k-points) and 17 s (bands at 87 k-points) on 16 vCPUs (AMD EPYC).", "Together these used 39 vCPU-minutes."]}}